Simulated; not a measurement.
{"subject": "Diffusion of one W adatom on Al(111) with Pb in a quarter of its top layer", "series": ["Adatoms on Al(111) with Pb in a quarter of its top layer, in which the adatom changes", "W adatoms on Al(111), with a solute in a quarter of its top layer, in which the solute changes"], "substrate": "The cell has Al₆₀Pb₄ and one adatom, in 11.28 × 11.28 Å at 60°, and is 22.4 Å high. It was cut from the fcc crystal (a = 3.990 Å in r²SCAN+rVV10), with close-packed rows along x, and its lowest 32 atoms are held. The added element's arrangement is a chosen model, p(2×2), and wasn't compared with others, such as mixed, clustered or misfitted ones. The clean slab was relaxed in each semilocal method, also from one random shake, which found nothing lower by over 0.02 eV. No other reconstruction was tried, whatever the real face does.", "method": {"r²SCAN+rVV10": "Plane-wave PAW in the DFT code, with a cutoff of 450 eV (the middle of a smooth one), 3 × 3 k-points centred on Γ, Gaussian smearing of 0.15 eV extrapolated to zero, and a dipole correction. Spin is collinear, with a free moment. Each site and saddle is converged to 0.03 eV/Å on DFT's own forces, and each saddle's DFT curvature along its path is negative or nearly zero, unless a doubt says otherwise. Forces had an SCF tolerance of 1e-6 eV an atom, which is looser than the default. Each energy had the default, and the program's search for lower electronic states.", "PBEsol": "Converged in the same way at its own lattice constant (+0.6%), with a cutoff of 420 eV. r²SCAN+rVV10's points didn't give its barriers, so it had a search of its own, from those paths.", "RPBE": "Converged in the same way at its own lattice constant (+1.9%), with a cutoff of 420 eV. r²SCAN+rVV10's points didn't give its barriers, so it had a search of its own, from those paths.", "search": "The learned potential PET-MAD-S v1.6.0, corrected to this case's 89 r²SCAN+rVV10 points, proposed the structures. From 8 unlike places it found 3 sites and traced 3 paths between sites, and 5 exchanges with one surface atom, of which DFT followed the lowest if it came within about 0.6 eV of the hops. Every energy here is DFT's, but which sites a saddle joins, and the stability of each point in other directions, rest on that corrected potential.", "left_out": "The energies have no zero-point or thermal part, and no spin–orbit coupling. The cell is neutral, and the surface has no defects but those named."}, "known_errors": ["No measurement on a strained, capped, alloyed or partly covered metal was compared. Against 87 measured barriers on flat faces, mostly of metals, r²SCAN+rVV10's median error is 26% (0.08 eV), more often too high than too low, which misses our mark of 20%. Between cases that share an adatom or a substrate and differ by over 0.1 eV, it has the right order in 169 of 186 pairs, with a mean error of 47% of the mean difference. The measurements have errors too, and those of different laboratories sometimes differ severalfold. On the 67 that all three have, the median errors are 25% in r²SCAN+rVV10, 26% in PBEsol and 19% in RPBE.", "Against 26 measured adsorption energies of metal atoms, nearly all on metals, r²SCAN+rVV10's median error is 26% (0.53 eV; always guessing the measured median gives 15%), and it binds too strongly in 21. That misses our mark of 10%.", "A harder search from other starts, begun on another potential, was made for 24 random cases of this sort. It changed none of 31 barriers by over 0.03 eV, and 2 more had a value in only one of the searches. Rearranged structures are only met by chance, and it met one over 0.1 eV below the usual search's lowest in 1 of those cases. In one its lowest site was 1.6 eV (20%) higher.", "In 15 random cases on flat metals, two more layers with a finer k-mesh and more vacuum changed barriers by a mean of 0.01 eV (2% of their mean size) and at most 0.03 eV, and adsorption energies by a mean of 0.04 eV (1% or less of their mean size) and at most 0.14 eV. In 1 case the larger cell gave no barrier. In one more the two cells' lowest sites were unlike structures, 2.8 eV apart.", "In 11 random cases on flat metals, a wider cell changed barriers by a mean of 0.01 eV (3% of their mean size) and at most 0.07 eV, and adsorption energies by a mean of 0.04 eV (1% of their mean size) and at most 0.11 eV. In one more the two cells' lowest sites were unlike structures, 1.1 eV apart."], "meanings": "An adsorption energy is from the clean slab and the free atom, and is negative where the atom binds. A barrier for hopping is the highest saddle on the lowest route that was found from the adatom's lowest site to a copy of it, less that site's energy. A structure counts as rearranged, and not as a site, if an atom of the slab has left its place, or if the adatom lies over 2 Å below where it would touch the slab from above (by covalent radii). In an exchange the adatom takes a surface atom's place, and that atom becomes the adatom. Its barrier also counts from the lowest site.", "doubts": ["Some of these results are doubtful; see the notes after them."], "energies_eV": {"barrier for hopping, in the easiest direction": {"r²SCAN+rVV10": 0.859}, "barrier for exchange with a surface atom": {"r²SCAN+rVV10": 0.627, "PBEsol": 0.623}, "adsorption energy": {"r²SCAN+rVV10": -4.772, "PBEsol": -5.652, "RPBE": -4.458}, "energy after an exchange, from the adatom's lowest site": {"r²SCAN+rVV10": -2.368}, "adsorption energy in the rearranged structure": {"r²SCAN+rVV10": -7.781}}, "not_found": ["PBEsol has no barrier for hopping in the easiest direction, as it didn't converge on a saddle at the top of the path.", "RPBE has no barrier for hopping in the easiest direction, as the paths that were tried lead down into a rearranged structure."], "agreement_between_methods": ["The adsorption energy spans 1.194 eV among these 3 methods, or 24% of their mean size.", "They agree on the sign of each energy that more than one of them gives."], "routes_in_r²SCAN+rVV10": {"barrier for hopping, in the easiest direction": "Routes of this height span the whole plane. On the corrected potential one of them has 2 moves, of 3.3 and 3.3 Å, and advances by (2.8, -4.9) Å.", "barrier for exchange with a surface atom": "On the corrected potential the Al atom that is pushed out ends 3.0 Å from where the adatom was."}, "sites_and_saddles_in_r²SCAN+rVV10": {"lowest site": {"place": "an hcp hollow (above an atom of the second layer)", "nearest_neighbours_A": "3 Al at 2.51, 3 Pb at 2.90", "height_over_the_clean_slab's_outermost_atom_A": 0.39, "most_displaced_atom_of_the_slab": "Pb, by 0.46 Å", "adatom's_Bader_charge_e": -1.97, "adatom's_Hirshfeld_moment_muB": 0.69, "cell's_moment_muB": 0.78, "change_in_the_work_function_eV": 0.14, "atoms_around_the_adatom_A": "W 0.00 0.00 0.00; Al -1.51 0.87 -1.80; Al 1.51 0.87 -1.80; Al 0.00 -1.75 -1.80; Pb -2.51 -1.45 -0.10; Pb 2.51 -1.45 -0.10; Pb 0.00 2.90 -0.10; Al 0.00 0.00 -4.04"}, "saddle of the hop": {"energy_over_the_lowest_site_eV": 0.859, "nearest_neighbours_A": "1 Al at 2.35, 1 Al at 2.65, 1 Al at 2.69, 1 Al at 2.75, 1 Pb at 2.88, 1 Pb at 2.95", "height_over_the_clean_slab's_outermost_atom_A": 0.24, "most_displaced_atom_of_the_slab": "Al, by 0.89 Å", "adatom's_Hirshfeld_moment_muB": 0.3, "cell's_moment_muB": 0.31, "change_in_the_work_function_eV": 0.14, "adatom's_rough_share_of_the_motion_along_the_path": 0.29, "atoms_around_the_adatom_A": "W 0.00 0.00 0.00; Al 0.55 -0.42 -2.25; Al -2.22 0.19 -1.42; Al 1.23 2.05 -1.24; Al -1.01 -2.30 -1.14; Pb -1.36 2.52 0.29; Pb 1.72 -2.38 0.25; Al 3.08 -0.08 -1.34"}, "saddle of the exchange": {"energy_over_the_lowest_site_eV": 0.627, "nearest_neighbours_A": "1 Al at 2.54, 2 Al at 2.55, 1 Al at 2.58, 1 Pb at 2.76, 2 Pb at 2.94", "height_over_the_clean_slab's_outermost_atom_A": 0.15, "most_displaced_atom_of_the_slab": "Al, by 2.27 Å, with its neighbours 1 W at 2.58 Å", "adatom's_Bader_charge_e": -2.33, "adatom's_Hirshfeld_moment_muB": 0.0, "change_in_the_work_function_eV": 0.24, "adatom's_rough_share_of_the_motion_along_the_path": 0.12, "atoms_around_the_adatom_A": "W 0.00 0.00 0.00; Al 0.00 -0.31 -2.52; Al -1.68 1.42 -1.28; Al 1.68 1.42 -1.28; Al 0.00 -2.54 0.42; Pb 0.00 2.60 0.91; Pb -2.74 -1.07 0.10; Pb 2.74 -1.07 0.10; Al -1.59 -3.52 -1.54; Al 1.59 -3.52 -1.54"}, "end of the exchange": {"energy_over_the_lowest_site_eV": -2.368, "place": "in the place of the atom that it pushed out", "nearest_neighbours_A": "2 Al at 2.65, 2 Al at 2.68, 2 Al at 2.70, 2 Al at 2.78, 2 Pb at 3.12", "height_over_the_clean_slab's_outermost_atom_A": -1.49, "most_displaced_atom_of_the_slab": "Al, by 2.50 Å, with its neighbours 1 W at 2.65, 2 Al at 2.69, 1 Pb at 2.97 Å", "adatom's_Bader_charge_e": -3.17, "adatom's_Hirshfeld_moment_muB": 0.0, "change_in_the_work_function_eV": 0.17, "atoms_around_the_adatom_A": "W 0.00 0.00 0.00; Al 0.00 -1.50 2.19; Al 0.00 1.55 -2.15; Al 1.41 -0.83 -2.12; Al -1.42 -0.83 -2.12; Al 1.41 2.30 0.13; Al -1.42 2.29 0.13; Al 1.41 -2.39 0.07; Al -1.41 -2.39 0.07; Pb 2.69 -0.06 1.58; Pb -2.69 -0.06 1.58; Al 2.84 1.54 -2.15; Al -2.85 1.54 -2.15; Al 0.00 -3.40 -2.15"}, "other site 1": {"energy_over_the_lowest_site_eV": 0.186, "place": "an fcc hollow (above no atom of the second layer)", "nearest_neighbours_A": "3 Al at 2.51, 3 Pb at 2.87", "height_over_the_clean_slab's_outermost_atom_A": 0.43, "most_displaced_atom_of_the_slab": "Pb, by 0.52 Å", "adatom's_Bader_charge_e": -1.94, "adatom's_Hirshfeld_moment_muB": 0.0, "change_in_the_work_function_eV": 0.16, "atoms_around_the_adatom_A": "W 0.00 0.00 0.00; Al 0.00 1.70 -1.84; Al 1.48 -0.86 -1.84; Al -1.48 -0.86 -1.84; Pb -2.49 1.43 -0.10; Pb -0.01 -2.87 -0.09; Pb 2.48 1.43 -0.10"}, "rearranged structure": {"energy_over_the_lowest_site_eV": -3.009, "place": "beneath the surface", "nearest_neighbours_A": "1 Al at 2.65, 1 Al at 2.66, 3 Al at 2.69, 1 Al at 2.71, 1 Al at 2.80, 1 Al at 2.81, 1 Pb at 2.91, 1 Pb at 3.22", "height_over_the_clean_slab's_outermost_atom_A": -1.49, "most_displaced_atom_of_the_slab": "Pb, by 3.16 Å, with its neighbours 1 W at 2.91, 1 Al at 2.96, 1 Al at 3.05, 1 Pb at 3.31 Å", "adatom's_Bader_charge_e": -3.05, "adatom's_Hirshfeld_moment_muB": 0.0, "change_in_the_work_function_eV": 0.15, "atoms_around_the_adatom_A": "W 0.00 0.00 0.00; Al -1.41 -0.70 -2.13; Al 1.40 -0.71 -2.14; Al -1.37 -2.30 0.19; Al 1.38 -2.30 0.19; Al 0.05 1.72 -2.07; Al 2.70 0.18 0.14; Al -2.79 0.07 0.13; Al -1.33 2.47 0.14; Pb -1.22 0.63 2.57; Pb 1.36 2.46 1.57; Al 0.00 -3.17 -2.16; Al 2.81 1.77 -2.15; Al -2.89 1.77 -2.11"}}, "in_the_other_searches": {"PBEsol": {"lowest site": {"place": "an hcp hollow (above an atom of the second layer)", "nearest_neighbours_A": "3 Al at 2.50, 3 Pb at 2.92", "size_of_the_adatom's_moment_muB": 0.0}}, "RPBE": {"lowest site": {"place": "an hcp hollow (above an atom of the second layer)", "nearest_neighbours_A": "3 Al at 2.54, 3 Pb at 2.95", "size_of_the_adatom's_moment_muB": 0.08}}}, "clean_surface": {"work_function_eV": {"r²SCAN+rVV10": 3.82, "PBEsol": 3.85, "RPBE": 3.54}}, "free_atom": {"moment_muB": {"r²SCAN+rVV10": 6.0, "PBEsol": 6.0, "RPBE": 6.0}, "note": "Each is that method's lowest state, while the real atom has 4 unpaired electrons (by ASE's table)."}, "notes_on_the_results": {"doubts": ["r²SCAN+rVV10 converged on a lower saddle than the one given, which the search's last paths don't include, so it may have missed a lower route.", "The search met a structure in which the atom has gone beneath the surface, or displaced or reacted with its atoms, and which is 3.01 eV lower in r²SCAN+rVV10, 2.87 eV lower in PBEsol and 2.65 eV lower in RPBE. So any barriers are those of a metastable adatom, and the barrier to that structure, which wasn't calculated, may be lower.", "In r²SCAN+rVV10 and PBEsol a path between sites that is lower than the hop leads down into a rearranged structure, on the corrected potential. It wasn't counted as a hop, so the atom may well sink or react before it hops, and no rates are given."]}, "run_times": ["r²SCAN+rVV10 relaxation of a bulk metal in the DFT code (1 atoms): 7 s on 8 vCPUs (AMD EPYC).", "r²SCAN+rVV10 relaxation of a clean slab (64 atoms): 127 s on 16 vCPUs (AMD EPYC).", "search for sites and paths on the learned potential PET-MAD-S v1.6.0 (65 atoms): 1,132 s on 8 vCPUs (AMD EPYC).", "r²SCAN+rVV10 single points that steer the search in the DFT code, 16 runs (65 atoms): 10 to 17 s each on one H100.", "search for sites and paths on the learned potential PET-MAD-S v1.6.0, corrected to the DFT points so far, 17 runs (65 atoms): 107 to 1,146 s each on 8 vCPUs (AMD EPYC, Intel Xeon).", "r²SCAN+rVV10 points that settle a minimum, and its search for lower states, in the DFT code, 5 runs (65 atoms): 29 to 66 s each on one H100.", "r²SCAN+rVV10 points that settle a saddle, and its search for lower states, in the DFT code, 12 runs (65 atoms): 29 to 81 s each on one H100.", "r²SCAN+rVV10 single point of a clean slab, with the search for lower states, in the DFT code (64 atoms): 14 s on one H100.", "r²SCAN+rVV10 states of a free atom in the DFT code (1 atoms): 31 s on 8 vCPUs (AMD EPYC).", "PBEsol relaxation of a bulk metal in the DFT code (1 atoms): 5 s on 8 vCPUs (AMD EPYC).", "PBEsol relaxation of a clean slab, 2 runs (64 atoms): 13 to 14 s each on one H100.", "PBEsol single point of a clean slab, with the search for lower states, in the DFT code (64 atoms): 12 s on one H100.", "PBEsol states of a free atom in the DFT code (1 atoms): 13 s on 8 vCPUs (AMD EPYC).", "PBEsol points that settle a minimum, and its search for lower states, in the DFT code, 5 runs (65 atoms): 22 to 38 s each on one H100.", "PBEsol points that settle a saddle, and its search for lower states, in the DFT code, 7 runs (65 atoms): 28 to 56 s each on one H100.", "PBEsol single points that steer the search in the DFT code, 3 runs (65 atoms): 12 to 15 s each on one H100.", "RPBE relaxation of a bulk metal in the DFT code (1 atoms): 6 s on 8 vCPUs (AMD EPYC).", "RPBE relaxation of a clean slab, 2 runs (64 atoms): 9 to 14 s each on one H100.", "RPBE single point of a clean slab, with the search for lower states, in the DFT code (64 atoms): 17 s on one H100.", "RPBE states of a free atom in the DFT code (1 atoms): 13 s on 8 vCPUs (AMD EPYC).", "RPBE points that settle a minimum, and its search for lower states, in the DFT code, 6 runs (65 atoms): 27 to 98 s each on one H100.", "RPBE points that settle a saddle, and its search for lower states, in the DFT code, 6 runs (65 atoms): 27 to 41 s each on one H100.", "RPBE single points that steer the search in the DFT code, 11 runs (65 atoms): 10 to 16 s each on one H100."]}